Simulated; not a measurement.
{"formula": "Ta5W4Fe", "space_group": "P4/mmm", "property": "Bader charges", "method": {"name": "r²SCAN, with Bader's analysis of the density", "program": "our DFT code", "known_error": "In our tests on over 100 crystals, our DFT code's and VASP's mean charges of an element differed by 0.01 e in the median, and by about 0.3 e at most, in perchlorates, where our DFT code's match a calculation with all the electrons."}, "notes": ["Sites are numbered by element in the order of the structure's list, and are given only where an element's atoms differ by 0.05 e or more.", "A Bader charge is not an oxidation state: in a salt it's usually smaller, and in an alloy it also counts how the atoms share the space.", "Our own script averages the atoms' charges, and gives any maximum of the density on a bond between two like atoms of a non-metal or metalloid to those atoms.", "Electrons between the atoms, as in an electride, count as an atom's unless the density has a maximum there.", "The values leave out spin–orbit coupling.", "The remaining notes are on the crystal's structure and ground state.", "r²SCAN puts the magnetic metals Cr, Fe and Co too low in energy beside many of their compounds, so one that has been made can seem unstable, most of all where that element is among its competing phases.", "r²SCAN can give a metal moments that are too large, or that the real one lacks, and can choose the wrong order."], "caution": "The crystal's structure or ground state is in some doubt; see the notes after the results.", "values": {"mean_charges_e": {"Ta": 0.72, "W": -0.71, "Fe": -0.74}, "charges_of_unlike_sites_e": {"W1": -0.69, "W2": -0.74}, "mean_basin_volumes_Å3": {"Ta": 14.8, "W": 18.7, "Fe": 14.8}}, "structure": {"cell": {"a": 3.207, "c": 15.907}, "sites": [["Ta", "1a", 0, 0, 0], ["Ta", "2g", 0, 0, 0.2041], ["Ta", "2g", 0, 0, 0.4059], ["W", "2h", 0.5, 0.5, 0.1016], ["W", "2h", 0.5, 0.5, 0.3056], ["Fe", "1d", 0.5, 0.5, 0.5]], "relaxed_in": "r²SCAN", "starting_structure": "a calculated one from the Alexandria database"}, "ground_state": {"method": "r²SCAN", "program": "our DFT code", "energy_above_hull_meV_per_atom": 23, "magnetic_order": "antiferromagnetic", "kind_of_order_is_decided_in_this_method": false}, "notes_on_the_results": {"notes": ["The remaining notes are on the crystal's structure and ground state.", "The magnetic order is undecided, since the lowest states are too close to rank with confidence."]}, "run_times": {"this_property": ["Our DFT code, r²SCAN single point with Bader charges (20 atoms, 256 k-points, spin-polarised): 63 s on 16 vCPUs (AMD EPYC)."]}}